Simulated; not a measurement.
{"formula": "Sc4InGaC2", "space_group": "P-6m2", "property": "orbital make-up of the electronic states", "method": {"name": "r²SCAN, with Löwdin's projections of the states", "program": "our DFT code", "known_error": "In our tests on 61 crystals, our DFT code and VASP agreed within 0.05 eV on a centre and 1 point on a share nine times in ten, but another choice of orbitals often changes a share by 10 to 60% of itself, and typically moves a centre by 0.1 eV, or by 0.3 for an early metal's d and 0.7 for a metal's p."}, "notes": ["Our DFT code projects the states on free atoms' orbitals, made orthogonal by Löwdin's method, and our own script averages over energy, so counts and shares are approximate.", "A shell's centre is the mean energy of the middle 80% of its filled states, over all its element's atoms, and its marks are the means around their 10% and 90% points. Its count includes its share of the bonds, so a formally empty shell has one too.", "Energies are from the Fermi level, and states are counted down to −17 eV. A shell may have gaps between its marks, so its centre is a mean and needn't be a level. Weight in a distant band can pull a mark far out, and the centre too.", "Densities of states are of both spins, and are converged to about 5%, except beside narrow peaks and in dips. Those at the Fermi level are averaged over about 0.1 eV, so beside a steep edge they take in its tail.", "The rest of the states lies in shells that aren't named, such as most elements' outer s, or in no orbital, as between the atoms. Most metals' empty p shells aren't projected on, so their neighbours' counts and shares take in part of that weight.", "The d shell of Sc is wide enough to take in part of the neighbours' states, so its weight in the filled states and at the Fermi level can be too high.", "These states are calculated without spin–orbit coupling, which would split In 5p."], "values": {"filled_shells": {"Sc 3d": {"electrons_per_atom": 1.7, "centre_eV": null, "lower_mark_eV": null, "upper_mark_eV": -0.3}, "In 5s": {"electrons_per_atom": 1.3, "centre_eV": -4.8, "lower_mark_eV": -7.4, "upper_mark_eV": -1.8}, "In 5p": {"electrons_per_atom": 2.3, "centre_eV": -1.9, "lower_mark_eV": null, "upper_mark_eV": -0.1}, "Ga 4s": {"electrons_per_atom": 1.4, "centre_eV": -5.34, "lower_mark_eV": -7.4, "upper_mark_eV": -2.6}, "Ga 4p": {"electrons_per_atom": 2.3, "centre_eV": -1.45, "lower_mark_eV": null, "upper_mark_eV": -0.2}, "C 2p": {"electrons_per_atom": 3.5, "centre_eV": -1.88, "lower_mark_eV": -3.1, "upper_mark_eV": -1.0}}, "states_at_the_fermi_level_per_eV_per_atom": 0.37, "mean_states_per_eV_per_atom_in_ranges_from_the_fermi_level": {"−1.5 to 0 eV": 0.73, "−0.3 to 0 eV": 0.75, "0 to 0.3 eV": 0.2, "0 to 1.5 eV": 0.37}, "shares_at_the_fermi_level_percent": {"Sc 3d": 44, "In 5p": 31, "Ga 4p": 14, "C 2p": 2, "In 5s": 2, "Ga 4s": 2, "the rest": 5}, "states_at_the_fermi_level_per_eV_per_atom_of_its_element": {"Sc 3d": 0.32, "In 5s": 0.063, "In 5p": 0.92, "Ga 4s": 0.051, "Ga 4p": 0.4, "C 2p": 0.036}}, "structure": {"cell": {"a": 3.322, "c": 14.976}, "sites": [["Sc", "2g", 0, 0, 0.3416], ["Sc", "2h", "1/3", "2/3", 0.1773], ["In", "1a", 0, 0, 0], ["Ga", "1d", "1/3", "2/3", 0.5], ["C", "2i", "2/3", "1/3", 0.2574]], "relaxed_in": "r²SCAN", "starting_structure": "a calculated one from the Open Quantum Materials Database"}, "ground_state": {"method": "r²SCAN", "program": "our DFT code", "energy_above_hull_meV_per_atom": 52, "magnetic_order": "none"}, "notes_on_the_results": {"notes": ["Part of Sc 3d lies far down, among the s bands, which pull its lower mark down to −6.8 eV, and can pull its centre too, which comes out at −1.86 eV, so neither is given as a value.", "Part of In 5p lies far down, among the s bands, which pull its lower mark down to −6.0 eV, so that isn't given as a value.", "Part of Ga 4p lies far down, among the s bands, which pull its lower mark down to −5.6 eV, so that isn't given as a value.", "Within 1.5 eV of the Fermi level the density of states, per eV and atom and averaged over about 0.1 eV, is highest (1.35) at −1.10 eV. It stays above half of that from −1.38 to −0.98 eV. Within 1.5 eV of the Fermi level it is lowest (0.18) at +0.20 eV."]}, "run_times": {"this_property": ["Our DFT code, r²SCAN single point with density of states (8 atoms, 432 k-points, 2,645-point k-mesh for the density of states): 50 s on 4 vCPUs (AMD EPYC)."]}}